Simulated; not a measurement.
{"material": "Zr₂Pd on SiGe(001)", "family": "metallic compounds on silicon and germanium", "design": {"semiconductor": "SiGe", "face": "(001)", "contact": "Zr2Pd"}, "name": "Zr₂Pd on SiGe(001)", "semiconductor": "SiGe", "semiconductor_face": "(001)", "contact": "Zr2Pd", "contact_structure": "relaxed from COD 1522408", "contact_space_group": "I4/mmm", "spin": "none, so any magnetic order is left out", "terminating_element": null, "segregated_element": null, "method": "Periodic cells of alternating semiconductor and contact, each with two interfaces and its own orientation of the contact, which takes the strain. The learned potential PET-MAD chose each cell's endings and arrangement. Our DFT code then relaxed all but the semiconductor's middle in r²SCAN (PAW, 480 eV). A barrier joins r²SCAN's Fermi level to the bulk's HSE06 band edges through the electrostatic potential in that middle, with spin–orbit coupling in the valence edge. It and the interface energy are means of the cell's two interfaces. The interface energy is against the bulk semiconductor and the strained contact, whose strain energy is the learned potential's, at the chemical potentials given, which are in the middle of any range that is left free, and against the pure element for any added atoms. That with no reservoir has each cell at the potentials that favour it least, of those that the two crystals allow. A relaxation has settled once its forces are under 0.12 eV/Å and the next step promises under 0.03 eV, or once they are under 0.35 eV/Å and two steps have gained under 0.03 eV.", "check_against_measurements": {"summary": "This method failed its comparison with measurements on such contacts. Against published barriers of 12 compound contacts on Si and Ge, half of them sputtered nitrides and most with one reading, it was 0.30 eV off (root mean square). The difference between two contacts was 0.36 eV off, which is worse than the 0.26 eV of predicting none, and had the right sign in only 7 of 18 pairs that differ by 0.2 eV or more. Three of the nitrides, including the worst miss, had an amorphous layer at the interface, which the calculation lacks, but it fails without them too. SiGe and interface energies are unchecked. So these values are this method's, and aren't known to be a real contact's.", "properties": {}}, "notes": ["every interface is clean and at 0 K; the search lets the outer 3 to 4 Å of each crystal mix, which for a reactive metal can take up most or all of the contact, as that may be only 11 Å thick", "the search is short and can miss the lowest arrangement, and the barriers have no image lowering or band bending", "the k-mesh is shifted to leave out the zone's centre, so states at a band's very edge aren't sampled; a negative barrier means that the Fermi level lies in the band, and its size is rough", "VASP supplied the band edges' small steps from the k-mesh to the true extrema, and the spin–orbit shift", "SiGe is an ordered crystal, which stands for the alloy with equal parts"], "caution": "Some of these results are doubtful; see the notes after them.", "electron_barrier_eV": 0.35, "hole_barrier_eV": 0.68, "hse06_band_gap_eV": 1.03, "interface_energy_J_per_m2": -0.82, "interface_energy_with_no_reservoir_J_per_m2": -0.76, "values_are": "means over the cells", "cells_without_a_result": 0, "barrier_standard_error_eV": 0.1, "barrier_standard_error_is": "from the 0.14 eV by which such a contact's cells usually scatter", "chemical_potentials_against_the_elements_eV": {"Si": 0.01, "Ge": 0.01, "Zr": -0.37, "Pd": -0.76}, "cells": [{"contact_face": "(001)", "contact_strains_percent": [5.2, 5.2], "area_angstrom2": 61.5, "formula": "Ge37Pd15Si38Zr31", "electron_barrier_eV": 0.26, "hole_barrier_eV": 0.78, "interface_energy_J_per_m2": -0.75, "rough_electron_barriers_at_the_semiconductors_upper_and_lower_faces_from_the_field_in_its_middle_eV": [0.38, 0.13], "depth_of_the_deepest_atom_whose_bonding_differs_from_the_bulks_angstrom": 4.2, "k_mesh": [4, 4, 1], "largest_force_eV_per_angstrom": 0.056, "relaxation_settled": true, "thickest_mixed_layer_angstrom": 5.7, "contact_atoms": 46, "contact_atoms_over_3.6_angstrom_from_the_semiconductors": 11, "structure_from_the_learned_potential": {"lattice_angstrom": [[7.841, 0.0, 0.0], [0.0, 7.841, 0.0], [4.236, 0.862, 39.412]], "species": ["Zr", "Zr", "Zr", "Zr", "Zr", "Si", "Si", "Si", "Si", "Pd", "Si", "Si", "Pd", "Pd", "Zr", "Pd", "Pd", "Zr", "Zr", "Zr", "Zr", "Ge", "Ge", "Ge", "Ge", "Si", "Si", "Si", "Si", "Ge", "Ge", "Ge", "Ge", "Si", "Si", "Si", "Si", "Ge", "Ge", "Ge", "Ge", "Si", "Si", "Si", "Si", "Ge", "Ge", "Ge", "Ge", "Si", "Si", "Si", "Si", "Ge", "Ge", "Ge", "Ge", "Si", "Si", "Si", "Si", "Ge", "Ge", "Ge", "Ge", "Si", "Si", "Si", "Si", "Ge", "Ge", "Ge", "Ge", "Si", "Si", "Si", "Si", "Ge", "Ge", "Ge", "Ge", "Zr", "Si", "Si", "Si", "Zr", "Si", "Zr", "Ge", "Zr", "Zr", "Ge", "Zr", "Pd", "Ge", "Ge", "Pd", "Pd", "Ge", "Pd", "Pd", "Zr", "Zr", "Zr", "Zr", "Zr", "Zr", "Zr", "Zr", "Zr", "Zr", "Pd", "Pd", "Pd", "Pd", "Pd", "Zr", "Zr", "Zr", "Zr", "Zr"], "cartesian_positions_angstrom": [[0.067, 6.873, -16.139], [6.343, 2.177, -15.946], [4.811, 5.441, -15.892], [3.46, 0.621, -15.925], [1.562, 3.783, -16.005], [0.949, 1.368, -15.297], [2.373, 6.204, -15.12], [3.956, 3.08, -14.978], [7.066, 4.562, -14.756], [6.24, 7.342, -14.112], [1.06, 7.593, -13.523], [5.075, 1.44, -13.494], [2.596, 1.812, -13.295], [2.551, 4.532, -13.473], [-0.12, 2.4, -13.045], [3.662, 7.072, -13.146], [0.049, 5.5, -12.684], [5.121, 4.126, -12.686], [6.074, -0.051, -11.291], [1.947, 3.858, -10.929], [1.876, 0.054, -10.964], [3.971, 5.906, -10.798], [4.019, 1.971, -10.85], [7.83, 5.814, -10.27], [7.763, 2.04, -10.351], [5.763, 5.913, -9.053], [2.123, 5.897, -9.04], [5.785, 1.925, -9.049], [1.998, 1.953, -8.991], [5.885, 7.844, -7.61], [2.008, 7.835, -7.596], [5.834, 3.918, -7.693], [1.984, 3.934, -7.613], [3.942, 3.919, -6.236], [3.958, 0.002, -6.216], [-0.041, 3.93, -6.285], [0.005, -0.005, -6.248], [3.921, 5.881, -4.852], [3.921, 1.96, -4.852], [0.0, 5.881, -4.852], [0.0, 1.96, -4.852], [5.881, 1.96, -3.465], [5.881, 5.881, -3.465], [1.96, 1.96, -3.465], [1.96, 5.881, -3.465], [5.881, 3.921, -2.079], [5.881, 0.0, -2.079], [1.96, 3.921, -2.079], [1.96, 0.0, -2.079], [0.0, 0.0, -0.693], [0.0, 3.921, -0.693], [3.921, 0.0, -0.693], [3.921, 3.921, -0.693], [0.0, 1.96, 0.693], [0.0, 5.881, 0.693], [3.921, 1.96, 0.693], [3.921, 5.881, 0.693], [1.96, 5.881, 2.079], [1.96, 1.96, 2.079], [5.881, 5.881, 2.079], [5.881, 1.96, 2.079], [1.96, 0.0, 3.465], [1.96, 3.921, 3.465], [5.881, 0.0, 3.465], [5.881, 3.921, 3.465], [3.921, 3.921, 4.852], [3.921, 0.0, 4.852], [7.841, 3.921, 4.852], [7.841, 0.0, 4.852], [3.872, 5.88, 6.21], [3.915, 1.976, 6.244], [7.838, 5.859, 6.259], [7.886, 1.964, 6.245], [5.815, 5.932, 7.57], [1.966, 5.741, 7.669], [5.872, 2.111, 7.616], [2.02, 1.965, 7.737], [5.749, 0.071, 8.948], [1.941, 7.691, 9.033], [5.791, 4.164, 9.195], [2.39, 3.912, 9.268], [-0.04, 2.069, 9.442], [0.18, 4.822, 10.19], [7.646, 7.215, 10.34], [3.87, 7.516, 10.456], [4.779, 2.297, 11.143], [4.726, 5.328, 11.217], [1.513, 0.765, 11.891], [7.414, 2.942, 12.075], [2.108, 4.134, 12.102], [7.184, 5.711, 12.774], [6.7, 0.687, 12.896], [4.328, 7.334, 13.105], [4.904, 4.182, 13.3], [3.292, 2.135, 13.495], [1.79, 6.453, 13.535], [5.378, 1.979, 14.938], [2.041, 0.584, 15.075], [0.356, 3.845, 15.062], [3.501, 5.597, 15.189], [6.534, 7.17, 15.127], [2.821, 3.069, 16.203], [5.876, 4.657, 16.265], [1.115, 6.219, 16.416], [7.546, 1.477, 16.421], [4.331, 7.803, 16.504], [1.993, 0.767, 18.287], [6.694, 6.991, 18.35], [3.548, 5.381, 18.298], [0.407, 3.866, 18.221], [5.126, 2.331, 18.267], [2.684, 3.135, 19.908], [7.519, 1.607, 19.9], [4.362, 7.735, 19.917], [1.171, 6.101, 19.911], [5.938, 4.652, 19.938], [1.985, 0.697, 21.376], [6.72, 7.004, 21.51], [3.479, 5.397, 21.51], [0.413, 3.874, 21.579], [5.127, 2.287, 21.432]]}, "structure_relaxed_in_r2scan": {"lattice_angstrom": [[7.841, 0.0, 0.0], [0.0, 7.841, 0.0], [4.213, 0.925, 39.453]], "species": ["Zr", "Zr", "Zr", "Zr", "Zr", "Si", "Si", "Si", "Si", "Pd", "Si", "Si", "Pd", "Pd", "Zr", "Pd", "Pd", "Zr", "Zr", "Zr", "Zr", "Ge", "Ge", "Ge", "Ge", "Si", "Si", "Si", "Si", "Ge", "Ge", "Ge", "Ge", "Si", "Si", "Si", "Si", "Ge", "Ge", "Ge", "Ge", "Si", "Si", "Si", "Si", "Ge", "Ge", "Ge", "Ge", "Si", "Si", "Si", "Si", "Ge", "Ge", "Ge", "Ge", "Si", "Si", "Si", "Si", "Ge", "Ge", "Ge", "Ge", "Si", "Si", "Si", "Si", "Ge", "Ge", "Ge", "Ge", "Si", "Si", "Si", "Si", "Ge", "Ge", "Ge", "Ge", "Zr", "Si", "Si", "Si", "Zr", "Si", "Zr", "Ge", "Zr", "Zr", "Ge", "Zr", "Pd", "Ge", "Ge", "Pd", "Pd", "Ge", "Pd", "Pd", "Zr", "Zr", "Zr", "Zr", "Zr", "Zr", "Zr", "Zr", "Zr", "Zr", "Pd", "Pd", "Pd", "Pd", "Pd", "Zr", "Zr", "Zr", "Zr", "Zr"], "cartesian_positions_angstrom": [[0.076, 6.834, -16.155], [6.346, 2.124, -15.969], [4.859, 5.426, -15.938], [3.456, 0.598, -15.993], [1.622, 3.735, -16.044], [0.932, 1.343, -15.332], [2.42, 6.156, -15.191], [4.002, 3.062, -15.007], [7.088, 4.506, -14.795], [6.323, 7.341, -14.058], [1.178, 7.54, -13.608], [5.078, 1.406, -13.549], [2.597, 1.799, -13.36], [2.513, 4.512, -13.504], [-0.081, 2.421, -13.073], [3.707, 7.029, -13.211], [0.071, 5.489, -12.735], [5.095, 4.086, -12.724], [5.931, 0.076, -11.235], [1.897, 3.86, -10.922], [1.842, 0.07, -11.041], [3.972, 5.906, -10.794], [3.961, 2.018, -10.742], [7.801, 5.918, -10.344], [7.761, 2.042, -10.369], [5.778, 5.899, -9.06], [2.081, 5.916, -9.061], [5.779, 1.953, -9.002], [2.033, 1.93, -8.963], [5.859, 7.835, -7.619], [1.996, 7.822, -7.584], [5.841, 3.936, -7.668], [1.976, 3.929, -7.635], [3.928, 3.923, -6.239], [3.95, -0.003, -6.207], [-0.025, 3.933, -6.276], [-0.016, -0.007, -6.248], [3.921, 5.881, -4.852], [3.921, 1.96, -4.852], [0.0, 5.881, -4.852], [0.0, 1.96, -4.852], [5.881, 1.96, -3.465], [5.881, 5.881, -3.465], [1.96, 1.96, -3.465], [1.96, 5.881, -3.465], [5.881, 3.921, -2.079], [5.881, 0.0, -2.079], [1.96, 3.921, -2.079], [1.96, 0.0, -2.079], [0.0, 0.0, -0.693], [0.0, 3.921, -0.693], [3.921, 0.0, -0.693], [3.921, 3.921, -0.693], [0.0, 1.96, 0.693], [0.0, 5.881, 0.693], [3.921, 1.96, 0.693], [3.921, 5.881, 0.693], [1.96, 5.881, 2.079], [1.96, 1.96, 2.079], [5.881, 5.881, 2.079], [5.881, 1.96, 2.079], [1.96, 0.0, 3.465], [1.96, 3.921, 3.465], [5.881, 0.0, 3.465], [5.881, 3.921, 3.465], [3.921, 3.921, 4.852], [3.921, 0.0, 4.852], [7.841, 3.921, 4.852], [7.841, 0.0, 4.852], [3.874, 5.883, 6.213], [3.904, 1.968, 6.226], [7.866, 5.855, 6.278], [7.896, 1.962, 6.24], [5.827, 5.924, 7.558], [1.998, 5.736, 7.707], [5.866, 2.092, 7.572], [2.034, 1.962, 7.718], [5.737, 0.046, 8.965], [1.944, 7.73, 9.055], [5.703, 4.112, 9.126], [2.436, 3.856, 9.298], [-0.062, 2.064, 9.465], [0.05, 4.806, 10.258], [7.664, 7.186, 10.314], [3.874, 7.497, 10.516], [4.618, 2.399, 11.034], [4.821, 5.339, 11.278], [1.431, 0.711, 11.925], [7.321, 2.897, 12.094], [2.02, 4.117, 12.121], [7.117, 5.652, 12.843], [6.613, 0.663, 12.934], [4.264, 7.31, 13.136], [4.767, 4.173, 13.357], [3.254, 2.104, 13.432], [1.712, 6.43, 13.604], [5.3, 1.991, 15.029], [2.111, 0.607, 15.134], [0.435, 4.022, 15.147], [3.432, 5.627, 15.256], [6.548, 7.255, 15.199], [2.872, 3.093, 16.192], [5.871, 4.71, 16.251], [1.126, 6.337, 16.552], [7.58, 1.536, 16.4], [4.344, 7.81, 16.566], [2.015, 0.855, 18.317], [6.703, 7.045, 18.378], [3.61, 5.399, 18.331], [0.427, 3.894, 18.198], [5.161, 2.373, 18.245], [2.712, 3.191, 19.936], [7.506, 1.653, 19.923], [4.37, 7.732, 19.937], [1.185, 6.131, 19.931], [5.968, 4.673, 19.927], [1.978, 0.689, 21.36], [6.732, 7.048, 21.526], [3.494, 5.435, 21.566], [0.434, 3.896, 21.588], [5.105, 2.328, 21.442]]}}, {"contact_face": "(101)", "contact_strains_percent": [4.0, -5.9], "area_angstrom2": 92.2, "formula": "Ge49Pd20Si49Zr42", "electron_barrier_eV": 0.44, "hole_barrier_eV": 0.59, "interface_energy_J_per_m2": -0.89, "rough_electron_barriers_at_the_semiconductors_upper_and_lower_faces_from_the_field_in_its_middle_eV": [0.51, 0.37], "depth_of_the_deepest_atom_whose_bonding_differs_from_the_bulks_angstrom": 4.3, "k_mesh": [4, 2, 1], "largest_force_eV_per_angstrom": 0.084, "relaxation_settled": true, "thickest_mixed_layer_angstrom": 4.9, "contact_atoms": 62, "contact_atoms_over_3.6_angstrom_from_the_semiconductors": 12, "structure_from_the_learned_potential": {"lattice_angstrom": [[-7.841, 0.0, 0.0], [-3.921, -11.762, 0.0], [0.685, 4.979, 34.985]], "species": ["Pd", "Pd", "Pd", "Zr", "Ge", "Zr", "Ge", "Zr", "Zr", "Zr", "Pd", "Ge", "Zr", "Pd", "Pd", "Zr", "Ge", "Pd", "Ge", "Zr", "Pd", "Pd", "Ge", "Si", "Zr", "Pd", "Zr", "Si", "Zr", "Si", "Zr", "Si", "Si", "Si", "Ge", "Ge", "Ge", "Ge", "Ge", "Ge", "Si", "Si", "Si", "Si", "Si", "Si", "Ge", "Ge", "Ge", "Ge", "Ge", "Ge", "Si", "Si", "Si", "Si", "Si", "Si", "Ge", "Ge", "Ge", "Ge", "Ge", "Ge", "Si", "Si", "Si", "Si", "Si", "Si", "Ge", "Ge", "Ge", "Ge", "Ge", "Ge", "Si", "Si", "Si", "Si", "Si", "Si", "Ge", "Ge", "Ge", "Ge", "Ge", "Ge", "Si", "Si", "Si", "Si", "Si", "Si", "Si", "Ge", "Ge", "Ge", "Ge", "Ge", "Ge", "Si", "Si", "Si", "Si", "Ge", "Si", "Ge", "Ge", "Zr", "Ge", "Zr", "Ge", "Ge", "Zr", "Si", "Zr", "Pd", "Zr", "Si", "Zr", "Si", "Ge", "Zr", "Zr", "Zr", "Pd", "Pd", "Si", "Zr", "Si", "Si", "Pd", "Si", "Pd", "Zr", "Zr", "Zr", "Zr", "Zr", "Zr", "Zr", "Zr", "Zr", "Zr", "Pd", "Pd", "Pd", "Pd", "Pd", "Zr", "Zr", "Zr", "Zr", "Zr", "Zr", "Zr", "Zr", "Zr", "Zr"], "cartesian_positions_angstrom": [[-3.449, -8.498, -14.921], [-8.292, -10.917, -14.985], [-2.288, -1.263, -14.818], [-8.037, -3.788, -14.243], [-5.209, -4.309, -14.251], [-6.023, -6.911, -14.197], [-7.822, -1.046, -13.831], [-8.675, -8.629, -13.78], [-5.865, -10.348, -13.484], [-3.043, -5.951, -13.208], [-3.522, -3.018, -12.91], [-4.104, -0.456, -12.674], [-10.438, -10.916, -12.314], [-4.196, -8.402, -12.358], [-8.184, -6.159, -12.456], [-6.15, -2.438, -11.932], [-1.435, -3.959, -11.845], [-5.631, -5.128, -11.78], [-6.588, -8.035, -11.742], [-1.636, -1.274, -11.648], [-9.597, -8.283, -11.25], [-7.618, -10.255, -10.91], [-4.802, -10.4, -10.731], [-9.699, -5.914, -10.367], [-3.639, -3.888, -10.022], [-7.427, -0.758, -9.922], [-4.029, -7.58, -9.822], [-9.665, -10.086, -9.521], [-7.846, -3.94, -9.484], [-5.751, -5.615, -9.331], [-7.751, -7.47, -9.368], [-5.525, -2.023, -9.201], [-6.213, -9.82, -8.921], [-1.874, -1.759, -9.011], [-9.892, -8.066, -7.781], [-9.765, -11.783, -7.751], [-5.768, -3.824, -7.609], [-2.018, -3.81, -7.656], [-5.916, -11.705, -7.486], [-5.808, -7.808, -7.511], [-7.91, -7.842, -6.287], [-7.849, -3.917, -6.293], [-3.839, -7.866, -6.213], [-3.881, -3.911, -6.199], [-3.98, 0.002, -6.22], [0.054, 0.01, -6.268], [-7.841, -5.881, -4.852], [-7.841, -1.96, -4.852], [-3.921, -5.881, -4.852], [-3.921, -1.96, -4.852], [-7.841, -9.802, -4.852], [-3.921, -9.802, -4.852], [-5.881, -9.802, -3.465], [-5.881, -5.881, -3.465], [-9.802, -9.802, -3.465], [-1.96, -5.881, -3.465], [-1.96, -1.96, -3.465], [-5.881, -1.96, -3.465], [-5.881, -7.841, -2.079], [-5.881, -3.921, -2.079], [-9.802, -7.841, -2.079], [-1.96, -3.921, -2.079], [-5.881, -11.762, -2.079], [-9.802, -11.762, -2.079], [-3.921, -11.762, -0.693], [-3.921, -7.841, -0.693], [-7.841, -11.762, -0.693], [-7.841, -7.841, -0.693], [-7.841, -3.921, -0.693], [-3.921, -3.921, -0.693], [-3.921, -9.802, 0.693], [-3.921, -5.881, 0.693], [-7.841, -9.802, 0.693], [-7.841, -5.881, 0.693], [-7.841, -1.96, 0.693], [-3.921, -1.96, 0.693], [-5.881, -1.96, 2.079], [-9.802, -9.802, 2.079], [-1.96, -1.96, 2.079], [-5.881, -9.802, 2.079], [-5.881, -5.881, 2.079], [-1.96, -5.881, 2.079], [-9.802, -11.762, 3.465], [-9.802, -7.841, 3.465], [-5.881, -11.762, 3.465], [-5.881, -7.841, 3.465], [-5.881, -3.921, 3.465], [-1.96, -3.921, 3.465], [-3.921, -3.921, 4.852], [-7.841, -11.762, 4.852], [-7.841, -3.921, 4.852], [-3.921, -11.762, 4.852], [-3.921, -7.841, 4.852], [-7.841, -7.841, 4.852], [-1.949, -2.427, 7.354], [-3.918, -1.925, 6.137], [-7.905, -9.845, 6.329], [-7.782, -1.97, 6.179], [-3.909, -9.829, 6.305], [-3.934, -5.888, 6.218], [-7.952, -5.846, 6.323], [-5.879, -10.086, 7.714], [-5.9, -5.931, 7.636], [-9.877, -9.877, 7.888], [-2.129, -5.124, 7.637], [-5.13, -3.824, 8.678], [-5.829, -1.858, 7.566], [-6.209, -7.958, 8.979], [-5.675, -12.19, 9.138], [-2.284, -3.365, 9.76], [-2.449, -8.086, 9.656], [-7.961, -9.858, 10.013], [-10.033, -11.946, 9.33], [-7.434, -3.48, 9.876], [-8.318, -6.187, 9.535], [-3.886, -1.03, 10.273], [-4.486, -6.076, 10.165], [-5.149, -3.013, 11.048], [-4.614, -9.641, 10.482], [-6.282, -11.488, 11.688], [-7.827, -1.174, 11.445], [-9.854, -9.236, 11.903], [-2.46, -5.273, 11.875], [-2.84, -2.543, 12.621], [-7.374, -4.714, 12.299], [-8.908, -11.658, 12.569], [-8.829, -7.211, 12.577], [-6.808, -9.397, 12.887], [-6.519, -7.374, 11.561], [-4.072, -7.548, 12.909], [-11.619, -10.448, 13.05], [-5.872, -2.476, 13.267], [-4.654, -4.766, 13.428], [-8.238, -2.596, 13.804], [-5.665, -11.984, 13.963], [-1.729, -4.877, 14.67], [-5.094, -9.363, 15.385], [-10.708, -12.19, 14.953], [-4.132, -2.367, 15.32], [-7.006, -7.049, 14.595], [-6.608, -4.15, 15.522], [-1.301, -1.907, 16.193], [-9.808, -9.025, 14.84], [-4.106, -6.524, 15.801], [-7.549, -11.254, 15.781], [-4.227, -11.211, 17.325], [-7.962, -8.926, 17.017], [-3.282, -4.19, 17.13], [-6.277, -1.784, 17.294], [-9.235, -6.566, 16.91], [-3.335, -1.54, 18.382], [-9.465, -11.079, 18.198], [-6.284, -6.89, 17.77], [-0.727, -4.172, 18.023], [-3.425, -8.627, 18.012], [-5.641, -3.944, 18.697], [-0.306, -1.342, 19.294], [-8.657, -8.439, 19.939], [-3.074, -5.99, 19.186], [-6.292, -10.42, 18.929]]}, "structure_relaxed_in_r2scan": {"lattice_angstrom": [[-7.841, 0.0, 0.0], [-3.921, -11.762, 0.0], [0.691, 4.935, 35.006]], "species": ["Pd", "Pd", "Pd", "Zr", "Ge", "Zr", "Ge", "Zr", "Zr", "Zr", "Pd", "Ge", "Zr", "Pd", "Pd", "Zr", "Ge", "Pd", "Ge", "Zr", "Pd", "Pd", "Ge", "Si", "Zr", "Pd", "Zr", "Si", "Zr", "Si", "Zr", "Si", "Si", "Si", "Ge", "Ge", "Ge", "Ge", "Ge", "Ge", "Si", "Si", "Si", "Si", "Si", "Si", "Ge", "Ge", "Ge", "Ge", "Ge", "Ge", "Si", "Si", "Si", "Si", "Si", "Si", "Ge", "Ge", "Ge", "Ge", "Ge", "Ge", "Si", "Si", "Si", "Si", "Si", "Si", "Ge", "Ge", "Ge", "Ge", "Ge", "Ge", "Si", "Si", "Si", "Si", "Si", "Si", "Ge", "Ge", "Ge", "Ge", "Ge", "Ge", "Si", "Si", "Si", "Si", "Si", "Si", "Si", "Ge", "Ge", "Ge", "Ge", "Ge", "Ge", "Si", "Si", "Si", "Si", "Ge", "Si", "Ge", "Ge", "Zr", "Ge", "Zr", "Ge", "Ge", "Zr", "Si", "Zr", "Pd", "Zr", "Si", "Zr", "Si", "Ge", "Zr", "Zr", "Zr", "Pd", "Pd", "Si", "Zr", "Si", "Si", "Pd", "Si", "Pd", "Zr", "Zr", "Zr", "Zr", "Zr", "Zr", "Zr", "Zr", "Zr", "Zr", "Pd", "Pd", "Pd", "Pd", "Pd", "Zr", "Zr", "Zr", "Zr", "Zr", "Zr", "Zr", "Zr", "Zr", "Zr"], "cartesian_positions_angstrom": [[-3.397, -8.44, -14.88], [-8.194, -10.904, -15.003], [-2.2, -1.266, -14.862], [-8.07, -3.721, -14.291], [-5.216, -4.336, -14.272], [-6.087, -6.946, -14.283], [-7.735, -0.997, -13.782], [-8.682, -8.656, -13.737], [-5.812, -10.335, -13.468], [-3.092, -5.974, -13.133], [-3.508, -3.02, -12.93], [-4.07, -0.473, -12.693], [-10.372, -10.875, -12.214], [-4.176, -8.405, -12.327], [-8.196, -6.145, -12.553], [-6.147, -2.458, -11.95], [-1.428, -3.957, -11.87], [-5.662, -5.104, -11.786], [-6.56, -8.038, -11.767], [-1.613, -1.274, -11.663], [-9.57, -8.239, -11.253], [-7.632, -10.293, -10.929], [-4.737, -10.432, -10.653], [-9.702, -5.899, -10.386], [-3.622, -3.81, -10.033], [-7.487, -0.883, -9.883], [-4.05, -7.634, -9.73], [-9.595, -9.954, -9.426], [-7.872, -3.906, -9.487], [-5.742, -5.594, -9.404], [-7.733, -7.441, -9.386], [-5.484, -1.965, -9.225], [-6.256, -9.851, -8.936], [-1.908, -1.776, -8.991], [-9.864, -7.937, -7.732], [-9.768, -11.745, -7.773], [-5.765, -3.813, -7.65], [-2.006, -3.871, -7.638], [-5.946, -11.716, -7.491], [-5.833, -7.875, -7.5], [-7.908, -7.84, -6.252], [-7.845, -3.916, -6.286], [-3.852, -7.869, -6.208], [-3.893, -3.918, -6.205], [-3.993, 0.003, -6.208], [0.038, 0.018, -6.275], [-7.841, -5.881, -4.852], [-7.841, -1.96, -4.852], [-3.921, -5.881, -4.852], [-3.921, -1.96, -4.852], [-7.841, -9.802, -4.852], [-3.921, -9.802, -4.852], [-5.881, -9.802, -3.465], [-5.881, -5.881, -3.465], [-9.802, -9.802, -3.465], [-1.96, -5.881, -3.465], [-1.96, -1.96, -3.465], [-5.881, -1.96, -3.465], [-5.881, -7.841, -2.079], [-5.881, -3.921, -2.079], [-9.802, -7.841, -2.079], [-1.96, -3.921, -2.079], [-5.881, -11.762, -2.079], [-9.802, -11.762, -2.079], [-3.921, -11.762, -0.693], [-3.921, -7.841, -0.693], [-7.841, -11.762, -0.693], [-7.841, -7.841, -0.693], [-7.841, -3.921, -0.693], [-3.921, -3.921, -0.693], [-3.921, -9.802, 0.693], [-3.921, -5.881, 0.693], [-7.841, -9.802, 0.693], [-7.841, -5.881, 0.693], [-7.841, -1.96, 0.693], [-3.921, -1.96, 0.693], [-5.881, -1.96, 2.079], [-9.802, -9.802, 2.079], [-1.96, -1.96, 2.079], [-5.881, -9.802, 2.079], [-5.881, -5.881, 2.079], [-1.96, -5.881, 2.079], [-9.802, -11.762, 3.465], [-9.802, -7.841, 3.465], [-5.881, -11.762, 3.465], [-5.881, -7.841, 3.465], [-5.881, -3.921, 3.465], [-1.96, -3.921, 3.465], [-3.921, -3.921, 4.852], [-7.841, -11.762, 4.852], [-7.841, -3.921, 4.852], [-3.921, -11.762, 4.852], [-3.921, -7.841, 4.852], [-7.841, -7.841, 4.852], [-1.958, -2.559, 7.295], [-3.922, -1.926, 6.14], [-7.896, -9.839, 6.353], [-7.789, -1.976, 6.186], [-3.925, -9.833, 6.299], [-3.889, -5.882, 6.23], [-7.935, -5.833, 6.314], [-5.868, -10.11, 7.737], [-5.868, -5.83, 7.616], [-9.899, -9.895, 7.856], [-2.081, -5.016, 7.599], [-5.076, -3.77, 8.734], [-5.827, -1.843, 7.571], [-6.166, -7.894, 8.986], [-5.675, -12.136, 9.192], [-2.235, -3.225, 9.805], [-2.369, -8.078, 9.512], [-7.905, -9.764, 10.049], [-10.012, -11.904, 9.339], [-7.419, -3.427, 9.887], [-8.308, -6.124, 9.553], [-3.883, -0.956, 10.298], [-4.349, -6.083, 10.058], [-5.122, -2.961, 11.084], [-4.582, -9.601, 10.469], [-6.294, -11.45, 11.724], [-7.845, -1.148, 11.454], [-9.953, -9.2, 11.83], [-2.39, -5.284, 11.864], [-2.845, -2.507, 12.677], [-7.302, -4.693, 12.281], [-8.928, -11.566, 12.564], [-8.731, -7.268, 12.473], [-6.684, -9.351, 12.903], [-6.434, -7.368, 11.491], [-4.053, -7.512, 12.924], [-11.615, -10.432, 13.099], [-5.825, -2.436, 13.294], [-4.631, -4.777, 13.411], [-8.224, -2.62, 13.8], [-5.623, -11.99, 13.979], [-1.638, -4.984, 14.68], [-5.053, -9.328, 15.414], [-10.653, -12.223, 15.019], [-4.125, -2.411, 15.406], [-6.98, -7.081, 14.584], [-6.59, -4.126, 15.489], [-1.276, -1.901, 16.196], [-9.792, -8.992, 14.796], [-4.115, -6.466, 15.826], [-7.457, -11.221, 15.803], [-4.192, -11.175, 17.363], [-8.059, -8.976, 17.044], [-3.068, -4.246, 17.126], [-6.297, -1.879, 17.418], [-9.209, -6.556, 16.969], [-3.344, -1.641, 18.389], [-9.458, -11.116, 18.203], [-6.335, -7.017, 17.722], [-0.589, -4.16, 18.068], [-3.408, -8.607, 18.031], [-5.461, -4.151, 18.567], [-0.41, -1.305, 19.309], [-8.593, -8.479, 19.935], [-2.939, -5.977, 19.296], [-6.29, -10.5, 18.968]]}}], "notes_on_the_results": {"notes": ["in all of its cells the two crystals have mixed, so the interface isn't abrupt: the barrier there is that of the mixed layer found, and not of the contact's own crystal and face, and the interface energy includes the heat of that reaction, as far as this thin cell and short search let it go", "the search could add or remove atoms at the chemical potentials given, as if from a reservoir, and the interface energy includes what that gained; had the two crystals been their only source, with pure elements left over, the same cells would give −0.76 J/m², or less if those elements reacted in turn"]}, "run_times": ["structure search with the learned potential PET-MAD, 2 runs (121 to 160 atoms): 614 to 1,149 s each on 16 vCPUs (AMD EPYC, Intel Xeon).", "r²SCAN relaxation in our DFT code, 2 runs (121 to 160 atoms): 139 to 484 s each on 16 vCPUs (AMD EPYC, Intel Xeon).", "r²SCAN single point in our DFT code (121 atoms): 463 s on 16 vCPUs (AMD EPYC).", "r²SCAN single point in our DFT code (160 atoms): 158 s on 16 vCPUs (AMD EPYC)."]}